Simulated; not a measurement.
{"formula": "Sc3Pd2Ag4", "space_group": "C2/c", "property": "orbital make-up of the electronic states", "method": {"name": "r²SCAN, with Löwdin's projections of the states", "program": "our DFT code", "known_error": "In our tests on 61 crystals, our DFT code and VASP agreed within 0.05 eV on a centre and 1 point on a share nine times in ten, but another choice of orbitals often changes a share by 10 to 60% of itself, and typically moves a centre by 0.1 eV, or by 0.3 for an early metal's d and 0.7 for a metal's p."}, "notes": ["Our DFT code projects the states on free atoms' orbitals, made orthogonal by Löwdin's method, and our own script averages over energy, so counts and shares are approximate.", "A shell's centre is the mean energy of the middle 80% of its filled states, over all its element's atoms, and its marks are the means around their 10% and 90% points. Its count includes its share of the bonds, so a formally empty shell has one too.", "Energies are from the Fermi level, and states are counted down to −12 eV, or −17 for Sc 3d. A shell may have gaps between its marks, so its centre is a mean and needn't be a level. Weight in a distant band can pull a mark far out, and the centre too.", "Densities of states are of both spins, and are converged to about 5%, except beside narrow peaks and in dips. Those at the Fermi level are averaged over about 0.1 eV, so beside a steep edge they take in its tail.", "The rest of the states lies in shells that aren't named, such as most elements' outer s, or in no orbital, as between the atoms. Most metals' empty p shells aren't projected on, so their neighbours' counts and shares take in part of that weight.", "The d shell of Sc is wide enough to take in part of the neighbours' states, so its weight in the filled states and at the Fermi level can be too high."], "values": {"filled_shells": {"Sc 3d": {"electrons_per_atom": 1.8, "centre_eV": -2.31, "lower_mark_eV": -5.7, "upper_mark_eV": -0.3}, "Pd 4d": {"electrons_per_atom": 9.4, "centre_eV": -3.35, "lower_mark_eV": -4.9, "upper_mark_eV": -2.4}, "Ag 4d": {"electrons_per_atom": 9.8, "centre_eV": -5.49, "lower_mark_eV": -6.2, "upper_mark_eV": -4.2}}, "states_at_the_fermi_level_per_eV_per_atom": 0.51, "mean_states_per_eV_per_atom_in_ranges_from_the_fermi_level": {"−1.5 to 0 eV": 0.37, "−0.3 to 0 eV": 0.38, "0 to 0.3 eV": 0.54, "0 to 1.5 eV": 0.76}, "shares_at_the_fermi_level_percent": {"Sc 3d": 58, "Pd 4d": 5, "Ag 4d": 4, "the rest": 32}, "states_at_the_fermi_level_per_eV_per_atom_of_its_element": {"Sc 3d": 0.9, "Pd 4d": 0.12, "Ag 4d": 0.05}}, "structure": {"cell": {"a": 13.384, "b": 9.719, "c": 5.023, "beta": 99.54}, "sites": [["Sc", "4e", 0, 0.1122, 0.25], ["Sc", "8f", 0.1676, 0.3673, 0.0764], ["Pd", "8f", 0.1112, 0.1294, 0.8184], ["Ag", "8f", 0.055, 0.3727, 0.5261], ["Ag", "8f", 0.2216, 0.1188, 0.3752]], "relaxed_in": "r²SCAN", "starting_structure": "a calculated one from the Alexandria database"}, "ground_state": {"method": "r²SCAN", "program": "our DFT code", "energy_above_hull_meV_per_atom": 68, "magnetic_order": "none"}, "notes_on_the_results": {"notes": ["Within 1.5 eV of the Fermi level the density of states, per eV and atom and averaged over about 0.1 eV, is highest (1.20) at the upper end of that range. Within 1.5 eV of the Fermi level it is lowest (0.23) at −0.35 eV."]}, "run_times": {"this_property": ["Our DFT code, r²SCAN single point with density of states (18 atoms, 175 k-points, 1,053-point k-mesh for the density of states): 3.0 min on 16 vCPUs (Intel Xeon)."]}}